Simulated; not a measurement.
{"formula": "Bi4V2O11", "space_group": "P-1", "property": "refractive index and optical absorption", "method": {"name": "r²SCAN by independent particles, moved to HSE06's gap, without excitons, local fields, phonons or spin–orbit coupling", "program": "dft", "known_error": "In our tests on 54 crystals with direct gaps over 1.2 eV, it missed the refractive index measured below the gap by 3% on average, while Abbe numbers were about a quarter too high, and absorption near the edge was often only half the measured."}, "notes": ["If p, d or f levels of Bi form a band edge, spin–orbit coupling mixes them, which can brighten a weak or forbidden transition, though not one that parity forbids, and can shrink the spread between polarisations.", "The onsets share the error of HSE06's gap. In our tests on 25 oxides of early transition metals to which it gave 2 to 4 eV, HSE06 missed the measured gap, mostly an edge of absorption, by 0.4 eV on average, and was usually too wide.", "Coordinates of k are in the reciprocal axes of the conventional cell."], "caution": "Some of these results are doubtful; see the notes after them.", "structure": {"cell": {"a": 5.675, "b": 5.665, "c": 8.167, "alpha": 72.41, "beta": 86.84, "gamma": 85.68}, "sites": [["Bi", "2i", 0.2508, 0.4685, 0.6642], ["Bi", "2i", 0.2617, 0.085, 0.346], ["V", "2i", 0.2283, 0.7528, 0.0264], ["O", "1a", 0, 0, 0], ["O", "2i", 0.0168, 0.7629, 0.4939], ["O", "2i", 0.1142, 0.4876, 0.1516], ["O", "2i", 0.3386, 0.7291, 0.8324], ["O", "2i", 0.4376, 0.8053, 0.1438], ["O", "2i", 0.4877, 0.2574, 0.4879]], "relaxed_in": "r²SCAN", "starting_structure": "a calculated one from the Alexandria database"}, "values": {"refractive_index_at_long_wavelengths": 2.33, "electronic_permittivity": 5.41, "refractive_index_at_589_nm": 2.43, "refractive_index_at_589_nm_by_polarisation": {"at 45° from b": 2.38, "at 39° from a": 2.45, "at 11° from c": 2.48}, "birefringence_at_long_wavelengths": 0.076, "birefringence_at_589_nm": 0.101, "abbe_number": 16, "onset_of_direct_absorption_at_1_per_μm_eV": 3.35, "onset_above_band_gap_eV": 0.05, "onset_of_direct_absorption_at_10_per_μm_eV": 3.79, "direct_absorption_at_589_nm_per_μm": 0, "efficiency_of_an_ideal_solar_cell_0.5_μm_thick_by_direct_absorption_percent": 1.9}, "measured": ["Measured on Bi2VO5.5 (alloy): refractive index 2.4 (film, at 532 nm).", "Measured on Bi2VO5.5 (alloy): refractive index 2.42 (visible range, exact wavelength not stated; sol-gel film annealed at 650 C, spectroscopic ellipsometry)."], "ground_state": {"method": "r²SCAN", "program": "dft", "energy_above_hull_meV_per_atom": 11, "magnetic_order": "none"}, "notes_on_the_results": {"notes": ["Every transition is moved up by 0.83 eV, which makes the least direct gap 3.30 eV, as in HSE06. That is also its band gap.", "The transition across r²SCAN's least direct gap, at the zone-boundary point k = (0.5, 0, 0), is weak: its Kane energy 2|p|²/m is 0.49 eV, as a mean over polarisations. The first transition at that point whose mean Kane energy is 1 eV or more lies 1.03 eV higher.", "Some polarisation reaches 1 per μm at 3.30 eV, and at 3.73 eV all of them do, a spread of 0.43 eV. The first polarisation lies at 25° from c and the last at 37° from b, 82° apart.", "Up to 10 eV, the mean ε₂, smoothed, has peaks of 4.9 at 4.6 eV, 5.7 at 5.3 eV, 7.5 at 7.3 eV and 7.6 at 8.3 eV.", "Spin–orbit coupling, which is left out, narrows the least direct gap by 0.13 eV, and may move the onsets by as much.", "The remaining notes are on the crystal's structure and ground state.", "Such an estimate is often off by about 10 meV per atom. The estimate rests on a structure that a learned potential relaxed, and DFT didn't.", "Another structure of this formula, one from the Materials Project in space group P2_1/c, lies 5 meV per atom below the crystal.", "Without spin–orbit coupling, a wide gap in r²SCAN of an oxide of Bi is typically within about 10% of the measured edge of absorption."]}, "run_times": {"this_property": ["HSE06 single point with band energies (17 atoms, 48 k-points, bands at 2 k-points): 30 s on 16 vCPUs (AMD EPYC).", "r²SCAN single point with independent-particle optics (17 atoms, 72 k-points, 63 empty bands): 8.7 min on 4 vCPUs (AMD EPYC).", "r²SCAN single point with independent-particle optics (17 atoms, 72 k-points, 1 k-point for the optics, 35 empty bands): 12 s on 16 vCPUs (AMD EPYC).", "Together these used 46 vCPU-minutes."]}}